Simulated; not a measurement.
{"formula": "Ca4C3S", "space_group": "P1", "property": "orbital make-up of the electronic states", "method": {"name": "r²SCAN, with Löwdin's projections of the states", "program": "our DFT code", "known_error": "In our tests on 61 crystals, our DFT code and VASP agreed within 0.05 eV on a centre and 1 point on a share nine times in ten, but another choice of orbitals often changes a share by 10 to 60% of itself, and typically moves a centre by 0.1 eV, or by 0.3 for an early metal's d and 0.7 for a metal's p."}, "notes": ["Our DFT code projects the states on free atoms' orbitals, made orthogonal by Löwdin's method, and our own script averages over energy, so counts and shares are approximate.", "A shell's centre is the mean energy of the middle 80% of its filled states, over all its element's atoms, and its marks are the means around their 10% and 90% points. Its count includes its share of the bonds, so a formally empty shell has one too.", "Energies are from the Fermi level, and states are counted down to −17 eV. A shell may have gaps between its marks, so its centre is a mean and needn't be a level. Weight in a distant band can pull a mark far out, and the centre too.", "Densities of states are of both spins, and are converged to about 5%, except beside narrow peaks and in dips. Those at the Fermi level are averaged over about 0.1 eV, so beside a steep edge they take in its tail.", "The rest of the states lies in shells that aren't named, such as most elements' outer s, or in no orbital, as between the atoms. Most metals' empty p shells aren't projected on, so their neighbours' counts and shares take in part of that weight.", "The empty d shell of Ca is projected on for the shares, and not for the counts.", "The d shell of Ca is wide enough to take in part of the neighbours' states, so its weight at the Fermi level can be too high."], "caution": "The crystal's structure or ground state is in some doubt; see the notes after the results.", "values": {"filled_shells": {"C 2p": {"electrons_per_atom": 3.5, "centre_eV": null, "lower_mark_eV": null, "upper_mark_eV": -2.1}, "S 3p": {"electrons_per_atom": 5.4, "centre_eV": -4.5, "lower_mark_eV": -5.3, "upper_mark_eV": -3.8}}, "states_at_the_fermi_level_per_eV_per_atom": 0.036, "mean_states_per_eV_per_atom_in_ranges_from_the_fermi_level": {"−1.5 to 0 eV": 0.17, "−0.3 to 0 eV": 0.13, "0 to 0.3 eV": 0.16, "0 to 1.5 eV": 0.47}, "shares_at_the_fermi_level_percent": {"Ca 3d": 65, "C 2p": 10, "S 3p": 1, "the rest": 24}, "states_at_the_fermi_level_per_eV_per_atom_of_its_element": {"Ca 3d": 0.047, "C 2p": 0.01, "S 3p": 0.004}}, "structure": {"cell": {"a": 3.886, "b": 5.46, "c": 7.667, "alpha": 84.39, "beta": 89.79, "gamma": 83.2}, "sites": [["Ca", "1a", 0, 0, 0], ["Ca", "1a", 0.0132, 0.0935, 0.4714], ["Ca", "1a", 0.5481, 0.5345, 0.7891], ["Ca", "1a", 0.5825, 0.6265, 0.273], ["C", "1a", 0.1158, 0.5197, 0.0499], ["C", "1a", 0.2924, 0.3166, 0.1327], ["C", "1a", 0.4697, 0.1167, 0.2182], ["S", "1a", 0.5114, 0.0418, 0.7393]], "relaxed_in": "r²SCAN", "starting_structure": "a calculated one from the Open Quantum Materials Database"}, "ground_state": {"method": "r²SCAN", "program": "our DFT code", "energy_above_hull_meV_per_atom": 100, "magnetic_order": "none"}, "notes_on_the_results": {"notes": ["Part of C 2p lies far down, among the s bands, which pull its lower mark down to −10.5 eV, and can pull its centre too, which comes out at −4.90 eV, so neither is given as a value.", "Within 1.5 eV of the Fermi level the density of states, per eV and atom and averaged over about 0.1 eV, is highest (0.70) at the upper end of that range. Unaveraged, it is under 0.002, as in a gap or a very light band, from about −1.88 to −1.43 eV.", "The remaining notes are on the crystal's structure and ground state.", "The ground state's bands, in r²SCAN, touch or overlap only slightly, and that functional can close a real gap."]}, "run_times": {"this_property": ["Our DFT code, r²SCAN single point with density of states, 2 runs (8 atoms, 192 k-points, 1,836-point k-mesh for the density of states): 46 to 51 s each on 16 vCPUs (AMD EPYC).", "Of these, the runs added for the analysis of the shells (methods run: r²SCAN) used 12 vCPU-minutes.", "Of these, the runs added for the analysis of the Fermi level (methods run: r²SCAN) used 14 vCPU-minutes.", "A calculation may also rest on runs that weren't added for it."]}}